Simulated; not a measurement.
{"formula": "Pb2InBr5", "space_group": "P2_1/c", "property": "Bader charges", "method": {"name": "r²SCAN+rVV10, with Bader's analysis of the density", "program": "our DFT code", "known_error": "In our tests on over 100 crystals, our DFT code's and VASP's mean charges of an element differed by 0.01 e in the median, and by about 0.3 e at most, in perchlorates, where our DFT code's match a calculation with all the electrons."}, "notes": ["A Bader charge is not an oxidation state: in a salt it's usually smaller, and in an alloy it also counts how the atoms share the space.", "Our own script averages the atoms' charges, and gives any maximum of the density on a bond between two like atoms of a non-metal or metalloid to those atoms.", "The values leave out spin–orbit coupling.", "The remaining notes are on the crystal's structure and ground state.", "Without spin–orbit coupling, the gap in r²SCAN+rVV10 of a halide of Tl or Pb is typically about 10% too narrow.", "With spin–orbit coupling a gap in r²SCAN+rVV10 is usually too narrow, so it needn't be nearer the real one than the gap without."], "caution": "The crystal's structure or ground state is in some doubt; see the notes after the results.", "structure": {"cell": {"a": 9.242, "b": 8.26, "c": 12.989, "beta": 90.34}, "sites": [["Pb", "4e", 0.0086, 0.014, 0.1776], ["Pb", "4e", 0.2549, 0.0742, 0.4933], ["In", "4e", 0.4898, 0.5389, 0.3308], ["Br", "4e", 0.0435, 0.6662, 0.0961], ["Br", "4e", 0.225, 0.0365, 0.9986], ["Br", "4e", 0.2298, 0.6556, 0.8124], ["Br", "4e", 0.2342, 0.187, 0.7233], ["Br", "4e", 0.4567, 0.6764, 0.0877]], "relaxed_in": "r²SCAN+rVV10", "starting_structure": "a calculated one from the Materials Cloud three-dimensional crystals database, as copied in the data set Massive Atomic Diversity"}, "values": {"mean_charges_e": {"Pb": 1.22, "In": 0.76, "Br": -0.64}, "mean_basin_volumes_Å3": {"Pb": 24.3, "In": 29.8, "Br": 33.9}}, "ground_state": {"method": "r²SCAN+rVV10", "program": "our DFT code", "energy_above_hull_meV_per_atom": 0, "magnetic_order": "none"}, "notes_on_the_results": {"notes": ["The remaining notes are on the crystal's structure and ground state.", "An estimate puts this formula's other structure higher. It rests on a stored DFT result in our DFT code's r²SCAN, shifted by a fit to the scale of our DFT code's r²SCAN+rVV10. Only the shift depends on a structure that a learned potential relaxed.", "The ground state's band edges weren't searched for again with spin–orbit coupling, so its gap with that may be too wide."]}, "run_times": {"this_property": ["Our DFT code, r²SCAN+rVV10 single point with Bader charges (32 atoms, 48 k-points): 33 s on 16 vCPUs (AMD EPYC)."]}}